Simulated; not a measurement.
{"formula": "YAgF4", "space_group": "P4/mmm", "property": "refractive index and optical absorption", "method": {"name": "r²SCAN by independent particles, moved to HSE06's gap, without excitons, local fields, phonons or spin–orbit coupling", "program": "dft", "known_error": "In our tests on 54 crystals with direct gaps over 1.2 eV, it missed the refractive index measured below the gap by 3% on average, while Abbe numbers were about a quarter too high, and absorption near the edge was often only half the measured."}, "notes": ["The onsets rest on HSE06's gap, which is too narrow in such halides, and leave out excitons, which lower a real edge and so take back part of that error. In our tests on five, that gap lay from 1.5 eV under the measured edge of absorption to 0.3 above it.", "The remaining notes are on the crystal's structure and ground state.", "r²SCAN puts Cu's and Ag's filled d levels too high, so such a compound's gap is typically 1 to 2 eV too narrow, and can close."], "caution": "Some of these results are doubtful; see the notes after them.", "values": {"refractive_index_at_long_wavelengths": 1.58, "electronic_permittivity": 2.48, "refractive_index_at_589_nm": 1.59, "birefringence_at_long_wavelengths": 0.003, "birefringence_at_589_nm": 0.002, "abbe_number": 74, "onset_of_direct_absorption_at_1_per_μm_eV": 6.0, "onset_above_band_gap_eV": 1.23, "onset_of_direct_absorption_at_10_per_μm_eV": 7.84, "direct_absorption_at_589_nm_per_μm": 0, "efficiency_of_an_ideal_solar_cell_0.5_μm_thick_by_direct_absorption_percent": 0.0}, "structure": {"cell": {"a": 3.817, "c": 5.851}, "sites": [["Ag", "1a", 0, 0, 0], ["Y", "1d", 0.5, 0.5, 0.5], ["F", "4i", 0, 0.5, 0.2852]], "relaxed_in": "r²SCAN", "starting_structure": "a calculated one, made by putting other elements into a structure from the Materials Project or the Crystallography Open Database and relaxing it with the learned potential PET-OMat"}, "ground_state": {"method": "r²SCAN", "program": "dft", "energy_above_hull_meV_per_atom": 43, "magnetic_order": "none"}, "notes_on_the_results": {"notes": ["Every transition is moved up by 1.60 eV, which makes the least direct gap 4.80 eV, as in HSE06. The band gap in HSE06 is 4.77 eV, and without phonons nothing is absorbed between the two.", "The transition across r²SCAN's least direct gap, at Γ, is forbidden or nearly so: its Kane energy 2|p|²/m is under 0.01 eV. The first transition at that point whose mean Kane energy is 1 eV or more lies 2.90 eV higher.", "Direct absorption that is under 1 per μm, but can still matter in a thick piece, begins at the least direct gap of 4.80 eV.", "Some polarisation reaches 1 per μm at 5.67 eV, and at 6.15 eV all of them do, a spread of 0.48 eV. By axis, it is first reached at 6.15 eV across c and 5.67 eV along c.", "Up to 12 eV, the mean ε₂, smoothed, has a peak of 0.96 at 8.1 eV.", "Spin–orbit coupling, which is left out, narrows the least direct gap by 0.16 eV, and may move the onsets by as much.", "The remaining notes are on the crystal's structure and ground state.", "The crystal lies 43 meV per atom above another structure of this formula, one built by analogy with a form of KGdF₄, in space group Pnma."]}, "run_times": {"this_property": ["HSE06 single point with band energies (6 atoms, 64 k-points, bands at 2 k-points): 9 s on 16 vCPUs (AMD EPYC).", "r²SCAN single point with independent-particle optics, 2 runs (6 atoms, 192 k-points): 6 s (1 k-point for the optics, 16 empty bands) and 35 s (24 empty bands) on 4 vCPUs (AMD EPYC).", "Together these used 5.1 vCPU-minutes."]}}